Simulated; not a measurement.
{"formula": "C24H18N10O10", "space_group": "P-1", "property": "Bader charges", "method": {"name": "r²SCAN+rVV10, with Bader's analysis of the density", "program": "our DFT code", "known_error": "In our tests on over 100 crystals, our DFT code's and VASP's mean charges of an element differed by 0.01 e in the median, and by about 0.3 e at most, in perchlorates, where our DFT code's match a calculation with all the electrons."}, "notes": ["Sites are numbered by element in the order of the structure's list, and are given only where an element's atoms differ by 0.05 e or more.", "A Bader charge is not an oxidation state: in a salt it's usually smaller, and in an alloy it also counts how the atoms share the space.", "Our own script averages the atoms' charges, and gives any maximum of the density on a bond between two like atoms of a non-metal or metalloid to those atoms."], "caution": "The crystal's structure or ground state is in some doubt; see the notes after the results.", "values": {"mean_charges_e": {"C": 0.3, "H": 0.21, "O": -0.63, "N": -0.47}, "charges_of_unlike_sites_e": {"C1": 0.06, "C2": 0.54, "C3": 0.26, "C4": 0.02, "C5": -0.02, "C6": 0.25, "C7": 0.03, "C8": 0.55, "C9": 0.04, "C10": 0.35, "C11": 1.58, "C12": -0.01, "H1": 0.14, "H2": 0.1, "H3": 0.17, "H4": 0.08, "H5": 0.49, "H6": 0.11, "H7": 0.51, "H8": 0.15, "H9": 0.12, "O1": -0.48, "O2": -0.48, "O3": -0.48, "O4": -0.49, "O5": -1.25, "N1": -1.32, "N2": 0.38, "N3": 0.4, "N4": -1.35, "N5": -0.45}, "mean_basin_volumes_Å3": {"C": 9.4, "H": 5.1, "O": 16.2, "N": 11.6}}, "structure": {"cell": {"a": 6.463, "b": 7.709, "c": 12.743, "alpha": 103.37, "beta": 98.48, "gamma": 97.39}, "sites": [["C", "2i", -0.0033, 0.0015, 0.2988], ["C", "2i", 0.0141, 0.5528, 0.744], ["C", "2i", 0.0605, 0.0507, 0.8141], ["C", "2i", 0.0523, 0.8455, 0.119], ["C", "2i", 0.0917, 0.4912, 0.3639], ["C", "2i", 0.1761, 0.9438, 0.3433], ["C", "2i", 0.2335, 0.7923, 0.1664], ["C", "2i", 0.263, 0.3243, 0.1923], ["C", "2i", 0.2968, 0.8418, 0.2802], ["C", "2i", 0.2956, 0.4508, 0.3844], ["C", "2i", 0.3611, 0.6776, 0.0989], ["C", "2i", 0.3822, 0.3636, 0.297], ["H", "2i", -0.0026, 0.8104, 0.0312], ["H", "2i", 0.02, 0.5596, 0.4299], ["H", "2i", 0.0955, 0.9189, 0.6508], ["H", "2i", 0.1715, 0.5196, 0.7633], ["H", "2i", 0.1359, 0.6259, 0.9559], ["H", "2i", 0.3257, 0.2563, 0.1225], ["H", "2i", 0.3532, 0.5142, 0.9468], ["H", "2i", 0.4382, 0.8015, 0.3177], ["H", "2i", 0.4628, 0.6741, 0.6887], ["O", "2i", 0.1936, 0.1328, 0.5144], ["O", "2i", 0.2758, 0.0177, 0.9662], ["O", "2i", 0.3217, 0.8841, 0.5046], ["O", "2i", 0.3548, 0.911, 0.8072], ["O", "2i", 0.4631, 0.345, 0.8572], ["N", "2i", 0.0685, 0.3656, 0.1711], ["N", "2i", 0.2357, 0.9907, 0.4628], ["N", "2i", 0.2449, 0.9896, 0.8664], ["N", "2i", 0.2747, 0.6001, 0.9943], ["N", "2i", 0.4018, 0.4978, 0.4949]], "relaxed_in": "r²SCAN+rVV10", "starting_structure": "a measured one from the Crystallography Open Database"}, "ground_state": {"method": "r²SCAN+rVV10", "program": "our DFT code", "energy_above_hull_meV_per_atom": 435, "magnetic_order": "none"}, "notes_on_the_results": {"notes": ["The remaining notes are on the crystal's structure and ground state.", "Its volume ends 8% smaller than in the measured structure from which it began. The calculation leaves out thermal and zero-point expansion.", "In our tests on crystals of molecules, so narrow a gap in r²SCAN+rVV10 was typically 25 to 40% narrower than HSE06's, which may itself be too narrow."]}, "run_times": {"this_property": ["Our DFT code, r²SCAN+rVV10 single point with Bader charges (62 atoms, 80 k-points): 41 s on 16 vCPUs (AMD EPYC)."]}}